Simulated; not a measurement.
{"formula": "Na2LiLaCl6", "space_group": "R3", "property": "orbital make-up of the electronic states", "method": {"name": "r²SCAN+rVV10, with Löwdin's projections of the states", "program": "our DFT code", "known_error": "In our tests on 61 crystals, our DFT code and VASP agreed within 0.05 eV on a centre and 1 point on a share nine times in ten, but another choice of orbitals often changes a share by 10 to 60% of itself, and typically moves a centre by 0.1 eV, or by 0.3 for an early metal's d and 0.7 for a metal's p."}, "notes": ["Our DFT code projects the states on free atoms' orbitals, made orthogonal by Löwdin's method, and our own script averages over energy, so counts and shares are approximate.", "A shell's centre is the mean energy of the middle 80% of its filled states, over all its element's atoms, and its marks are the means around their 10% and 90% points. Its count includes its share of the bonds, so a formally empty shell has one too.", "Energies are from the valence-band top, and states are counted down to −12 eV, or −17 for La 5d and Cl 3p. A shell may have gaps between its marks, so its centre is a mean and needn't be a level. Weight in a distant band can pull a mark far out, and the centre too.", "The shares of the highest filled and the lowest empty state are means over any states that are degenerate with them. Those within 0.3 eV can differ, since a flatter band nearby can outweigh that state.", "The rest of the states lies in shells that aren't named, such as most elements' outer s, or in no orbital, as between the atoms. Most metals' empty p shells aren't projected on, so their neighbours' counts and shares take in part of that weight.", "The d shell of La is wide enough to take in part of the neighbours' states, so its weight in the filled states can be too high.", "The f shell of La is empty in the free atom, so its count is mixed in from other states, and its weight in the filled states depends much on the projection.", "r²SCAN puts the empty f levels of La too low, so their share of the lowest empty states can be too high.", "The remaining notes are on the crystal's structure and ground state.", "The gap of a halide in r²SCAN+rVV10 is typically 25 to 35% too narrow, by our tests."], "values": {"filled_shells": {"La 5d": {"electrons_per_atom": 1.5, "centre_eV": null, "lower_mark_eV": null, "upper_mark_eV": -0.6}, "La 4f": {"electrons_per_atom": 0.2, "centre_eV": -0.52, "lower_mark_eV": -1.4, "upper_mark_eV": -0.1}, "Cl 3p": {"electrons_per_atom": 5.6, "centre_eV": -0.84, "lower_mark_eV": -1.8, "upper_mark_eV": -0.1}}, "shares_within_0.3_eV_of_the_valence_band_top_percent": {"Cl 3p": 97, "La 4f": 1, "La 5d": 1, "the rest": 1}, "shares_within_0.3_eV_of_the_conduction_band_bottom_percent": {"La 4f": 97, "Cl 3p": 1, "the rest": 1}, "shares_of_the_highest_filled_state_percent": {"Cl 3p": 96, "La 4f": 2, "the rest": 1}, "shares_of_the_lowest_empty_state_percent": {"La 4f": 99, "the rest": 1}}, "structure": {"cell": {"a": 6.888, "c": 18.47}, "sites": [["Na", "3a", 0, 0, 0], ["Na", "3a", 0, 0, 0.5012], ["Li", "3a", 0, 0, 0.2039], ["La", "3a", 0, 0, 0.7015], ["Cl", "9b", 0.0318, 0.3417, 0.27], ["Cl", "9b", 0.0407, 0.672, 0.7743]], "relaxed_in": "r²SCAN+rVV10", "starting_structure": "a calculated one from the Alexandria database"}, "ground_state": {"method": "r²SCAN+rVV10", "program": "our DFT code", "energy_above_hull_meV_per_atom": 74, "magnetic_order": "none"}, "notes_on_the_results": {"notes": ["Part of La 5d lies far down, among the s bands, which pull its lower mark down to −13.0 eV, and can pull its centre too, which comes out at −2.94 eV, so neither is given as a value."]}, "run_times": {"this_property": ["Our DFT code, r²SCAN+rVV10 single point with density of states (10 atoms, 5×5×5 k-mesh, 10×10×10 k-mesh for the density of states): 29 s on 16 vCPUs (Intel Xeon)."]}}